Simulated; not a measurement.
{"formula": "C18H11ClN3O4Re", "space_group": "P-1", "property": "orbital make-up of the electronic states", "method": {"name": "r²SCAN+rVV10, with Löwdin's projections of the states", "program": "our DFT code", "known_error": "In our tests on 61 crystals, our DFT code and VASP agreed within 0.05 eV on a centre and 1 point on a share nine times in ten, but another choice of orbitals often changes a share by 10 to 60% of itself, and typically moves a centre by 0.1 eV, or by 0.3 for an early metal's d and 0.7 for a metal's p."}, "notes": ["Our DFT code projects the states on free atoms' orbitals, made orthogonal by Löwdin's method, and our own script averages over energy, so counts and shares are approximate.", "A shell's centre is the mean energy of the middle 80% of its filled states, over all its element's atoms, and its marks are the means around their 10% and 90% points. Its count includes its share of the bonds, so a formally empty shell has one too.", "What a shell has below the lowest energy that is counted, as in the 2s bands of N, O and F, is left out, so its count can be short.", "Energies are from the valence-band top, and states are counted down to −12 eV. A shell may have gaps between its marks, so its centre is a mean and needn't be a level. Weight in a distant band can pull a mark far out, and the centre too.", "The shares of the highest filled and the lowest empty state are means over any states that are degenerate with them. Those within 0.3 eV can differ, since a flatter band nearby can outweigh that state.", "The rest of the states lies in shells that aren't named, such as most elements' outer s, or in no orbital, as between the atoms. Most metals' empty p shells aren't projected on, so their neighbours' counts and shares take in part of that weight.", "These states are calculated without spin–orbit coupling, which would split Re 5d.", "The remaining notes are on the crystal's structure and ground state.", "In a crystal of molecules, the gap in r²SCAN+rVV10 was typically 35 to 45% narrower than by G₀W₀ in our tests.", "With spin–orbit coupling a gap in r²SCAN+rVV10 is usually too narrow, so it needn't be nearer the real one than the gap without."], "caution": "The crystal's structure or ground state is in some doubt; see the notes after the results.", "values": {"filled_shells": {"Re 5d": {"electrons_per_atom": 5.8, "centre_eV": -2.06, "lower_mark_eV": -7.1, "upper_mark_eV": 0.0}, "C 2p": {"electrons_per_atom": 2.6, "centre_eV": -5.14, "lower_mark_eV": -9.2, "upper_mark_eV": -1.4}, "O 2p": {"electrons_per_atom": 4.5, "centre_eV": -5.42, "lower_mark_eV": -8.5, "upper_mark_eV": -1.7}, "N 2p": {"electrons_per_atom": 3.5, "centre_eV": -4.52, "lower_mark_eV": -9.4, "upper_mark_eV": -0.9}, "H 1s": {"electrons_per_atom": 0.6, "centre_eV": -6.12, "lower_mark_eV": -9.8, "upper_mark_eV": -3.5}, "Cl 3p": {"electrons_per_atom": 5.6, "centre_eV": -2.12, "lower_mark_eV": -3.6, "upper_mark_eV": -1.0}}, "shares_within_0.3_eV_of_the_valence_band_top_percent": {"Re 5d": 52, "O 2p": 20, "C 2p": 17, "Cl 3p": 8, "N 2p": 1, "the rest": 1}, "shares_within_0.3_eV_of_the_conduction_band_bottom_percent": {"C 2p": 71, "N 2p": 21, "O 2p": 3, "Re 5d": 1, "Cl 3p": 1, "the rest": 4}, "shares_of_the_highest_filled_state_percent": {"Re 5d": 50, "O 2p": 21, "C 2p": 16, "Cl 3p": 9, "N 2p": 2, "the rest": 1}, "shares_of_the_lowest_empty_state_percent": {"C 2p": 76, "N 2p": 15, "O 2p": 3, "Re 5d": 1, "Cl 3p": 1, "the rest": 4}}, "structure": {"cell": {"a": 6.386, "b": 10.419, "c": 13.247, "alpha": 100.99, "beta": 92.71, "gamma": 100.1}, "sites": [["Re", "2i", 0.2154, 0.3766, 0.2418], ["C", "2i", 0.1446, 0.5485, 0.2633], ["C", "2i", 0.1457, 0.3682, 0.3806], ["C", "2i", 0.2442, 0.4592, 0.0275], ["C", "2i", 0.2471, 0.4416, 0.9216], ["C", "2i", 0.2492, 0.9063, 0.0967], ["C", "2i", 0.2562, 0.0034, 0.0368], ["C", "2i", 0.2637, 0.0918, 0.5203], ["C", "2i", 0.2644, 0.3175, 0.8654], ["C", "2i", 0.2688, 0.2387, 0.0242], ["C", "2i", 0.2728, 0.1351, 0.0848], ["C", "2i", 0.2761, 0.2154, 0.9174], ["C", "2i", 0.271, 0.9476, 0.2036], ["C", "2i", 0.2967, 0.0822, 0.2466], ["C", "2i", 0.3468, 0.1234, 0.3599], ["C", "2i", 0.4166, 0.7566, 0.4948], ["C", "2i", 0.4449, 0.1821, 0.5668], ["C", "2i", 0.467, 0.7856, 0.6006], ["C", "2i", 0.4986, 0.4611, 0.2908], ["O", "2i", 0.0961, 0.3639, 0.4625], ["O", "2i", 0.1128, 0.6564, 0.275], ["O", "2i", 0.2264, 0.7771, 0.055], ["O", "2i", 0.3306, 0.4841, 0.6773], ["N", "2i", 0.2156, 0.0609, 0.4182], ["N", "2i", 0.2548, 0.3603, 0.0785], ["N", "2i", 0.2882, 0.1755, 0.189], ["H", "2i", 0.1516, 0.0418, 0.566], ["H", "2i", 0.2059, 0.7636, 0.9786], ["H", "2i", 0.2332, 0.5547, 0.0741], ["H", "2i", 0.2364, 0.5244, 0.884], ["H", "2i", 0.2412, 0.9734, 0.9537], ["H", "2i", 0.2654, 0.3009, 0.7823], ["H", "2i", 0.2689, 0.8765, 0.2534], ["H", "2i", 0.2895, 0.118, 0.875], ["H", "2i", 0.2704, 0.6889, 0.4621], ["H", "2i", 0.3622, 0.7422, 0.6521], ["H", "2i", 0.4778, 0.2027, 0.6499], ["Cl", "2i", 0.159, 0.7458, 0.8236]], "relaxed_in": "r²SCAN+rVV10", "starting_structure": "a measured one from the Crystallography Open Database"}, "ground_state": {"method": "r²SCAN+rVV10", "program": "our DFT code", "energy_above_hull_meV_per_atom": 231, "magnetic_order": "none"}, "notes_on_the_results": {"notes": ["The remaining notes are on the crystal's structure and ground state.", "The ground state's band edges weren't searched for again with spin–orbit coupling, so its gap with that may be too wide."]}, "run_times": {"this_property": ["Our DFT code, r²SCAN+rVV10 single point with density of states (76 atoms, 36 k-points, 270-point k-mesh for the density of states): 9.5 min on 16 vCPUs (Intel Xeon)."]}}